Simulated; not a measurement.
{"formula": "Na2Np2O7", "space_group": "P2_1/c", "property": "magnetic ground state among collinear orders", "method": {"name": "r²SCAN+U (U = 1 eV on Np)", "program": "dft", "known_error": "Our tests don't give its error for the magnetic order of a compound of Np or Pu, and it can choose the wrong order, or give one to a crystal that really has none."}, "notes": ["The moments are spins alone, and a site's is that within a sphere whose radius is about 0.4 of its atom's shortest bond.", "A label such as O3 counts that element's sites, in the structure's order.", "The values with spin–orbit coupling rest on a further run, with no atom moved and the spins started along c. All the others leave it out. A small change in an actinide's spin doesn't show that the coupling matters little.", "The moments on neptunium are the spins alone, without the orbital moment, which opposes the spin and is usually as large or larger. The real moments on neptunium, and their order, may be quite different, or they may vanish.", "With spin–orbit coupling a gap in r²SCAN+U is usually too narrow, so it needn't be nearer the real one than the gap without."], "caution": "Some of these results are doubtful; see the notes after them.", "structure": {"cell": {"a": 6.293, "b": 7.844, "c": 6.906, "beta": 111.86}, "sites": [["Na", "4e", 0.497, 0.1203, 0.7628], ["Np", "4e", 0.0035, 0.1227, 0.2759], ["O", "2a", 0, 0, 0], ["O", "4e", 0.0268, 0.1385, 0.615], ["O", "4e", 0.3116, 0.6364, 0.3287], ["O", "4e", 0.3159, 0.1138, 0.3806]], "relaxed_in": "r²SCAN+U (U = 1 eV on Np)", "starting_structure": "a guess, made by putting other elements into another crystal's structure, and relaxing or resizing it with learned potentials"}, "values": {"magnetic_order": "antiferromagnetic", "kind_of_order_is_decided_in_this_method": true, "net_moment_μB_per_formula_unit": 0.0, "site_moments_μB": {"Np": [0.86, -0.86], "O3": [0.04, -0.04], "O4": [0.04, -0.04]}, "with_spin_orbit": {"sizes_of_spin_moments_μB": {"Np": 0.79}}, "without_it_on_the_same_k_points": {"sizes_of_spin_moments_μB": {"Np": 0.86}}, "list_of_orders": [{"order": "spins opposed in all of the Np–Np pairs at 3.66 Å, all at 3.94 Å, all at 4.25 Å and none at 6.16 Å", "energy_meV_per_magnetic_atom": -4.3}, {"order": "the ground state's order (spins opposed in all of the Np–Np pairs at 3.66 Å, all at 3.94 Å, all at 4.25 Å and all at 6.16 Å)", "energy_meV_per_magnetic_atom": -4.2}, {"order": "spins opposed in all of the Np–Np pairs at 3.66 Å, none at 3.94 Å, all at 4.25 Å and all at 6.16 Å", "energy_meV_per_magnetic_atom": -4.0}, {"order": "spins opposed in all of the Np–Np pairs at 3.66 Å, none at 3.94 Å, all at 4.25 Å and none at 6.16 Å", "energy_meV_per_magnetic_atom": -3.9}, {"order": "parallel spins", "energy_meV_per_magnetic_atom": 0}]}, "ground_state": {"method": "r²SCAN+U", "program": "dft", "energy_above_hull_meV_per_atom": 5}, "notes_on_the_results": {"notes": ["By their coarse meshes of k-points, the list's energies can be several meV off.", "The crystal lies 5 meV per atom above another structure of this formula, one built by analogy with a form of Na₂U₂O₇, in space group C2/m.", "Spins are opposed in all of the Np–Np pairs at 3.66 Å and in all at 3.94 Å. The spins form (010) layers 2.0 Å apart, two up and two down. The pairs that O bridges at over 140° are Np–O–Np at 4.25 Å (180°), all opposed.", "This is the lowest state found from 14 collinear starts. The list's distances and energies, per Np, are from rougher runs with fewer k-points, on the structure relaxed from parallel spins. With the full k-points, and relaxed only where that promised a gain, this state lies 4.3 meV per Np below parallel spins. Relaxing this order promised next to no gain, so its structure is the one to which the parallel start relaxed. The list leaves out further states, from −2.6 up.", "The electrons with a U may settle in several states, and this is the lowest that a search found in this cell."]}}